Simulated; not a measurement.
{"formula": "Cu2Ag5", "space_group": "I4/mmm", "property": "relaxed structure and formation energy", "method": {"name": "r²SCAN", "program": "dft", "known_error": "On alloys and other crystals with few anions or none in our tests, it missed measured formation enthalpies by 0.05 eV per atom and volumes by 1.5% on average. Its competing phases and elements may have used any of our builds. Put on one zero, their energies agreed within 0.13 meV per atom in nine of ten, but about one magnetic run in fifty ended in another state."}, "notes": ["A learned potential took the relaxation's first steps, and DFT finished it. No distortion of lower symmetry was looked for, except any that an order of spins or orbitals brings, so the crystal may be unstable against one.", "The hull is built from a list of measured and predicted phases of these elements, in the same method. Most of those were relaxed by a learned potential and then loosely by DFT, which in a few left the potential's cell as it was.", "In our tests the cohesive energies of 22 transition metals missed by 0.4 eV per atom on average, and a compound carries its elements' errors in proportion.", "The states at the Fermi level are averaged over about 0.1 eV.", "A label such as Ag1 counts that element's sites, in the structure's order.", "The formation energy is relative to fcc Cu and fcc Ag."], "values": {"formation_energy_eV_per_atom": 0.072, "energy_above_hull_meV_per_atom": 72, "cohesive_energy_eV_per_atom": 3.09, "band_gap_eV": 0.0, "states_at_fermi_level_per_eV_per_atom": 0.27, "unenhanced_sommerfeld_coefficient_mJ_per_K2_per_mol_of_atoms": 0.64, "density_g_per_cm3": 10.11, "volume_Å3_per_atom": 15.64, "magnetic_order": "none", "dimensions_of_bonding": 3, "is_polar": false, "nearest_neighbours_Å": {"Cu–Ag": 2.69, "Ag–Ag": 2.85}, "neighbours": {"Cu": "8 Ag at 2.69 Å and 4 Cu at 2.85 Å [cuboctahedron]", "Ag1": "8 Cu at 2.69 Å and 4 Ag at 2.85 Å [cuboctahedron]", "Ag2": "4 Cu at 2.69 Å and 8 Ag (4 at 2.85 and 4 at 2.92 Å) [cuboctahedron]", "Ag3": "12 Ag (4 at 2.85 and 8 at 2.92 Å) [cuboctahedron]"}, "lowest_mixture_of_other_formulas": [{"formula": "Ag", "share_of_atoms": 0.714}, {"formula": "Cu", "share_of_atoms": 0.286}], "energy_above_that_mixture_meV_per_atom": 72}, "structure": {"cell": {"a": 2.854, "c": 26.869}, "sites": [["Cu", "4e", 0, 0, 0.4339], ["Ag", "2a", 0, 0, 0], ["Ag", "4e", 0, 0, 0.1323], ["Ag", "4e", 0, 0, 0.2892]], "relaxed_in": "r²SCAN", "before_relaxation": {"source": "a calculated one from the Open Quantum Materials Database", "space_group": "I4/mmm", "cell": {"a": 2.88, "c": 27.341}, "sites": [["Cu", "4e", 0, 0, 0.4334], ["Ag", "2a", 0, 0, 0], ["Ag", "4e", 0, 0, 0.1332], ["Ag", "4e", 0, 0, 0.2885]]}}, "notes_on_the_results": {"notes": ["Another structure of this formula, one from OQMD in space group I4/mmm too but with its atoms arranged differently, lies 26 meV per atom below the crystal. That structure has a formation energy of 0.046 eV per atom and 15.6 Å³ per atom, and is listed with 7 atoms in its primitive cell. On its own mesh of k-points, that structure's gap is zero in r²SCAN.", "No lower state came from starting with parallel spins."]}, "run_times": {"relaxation_and_ground_state": ["The learned potential PET-MAD, first guess at the structure, which DFT may not use (7 atoms): 13 s on 4 vCPUs (AMD EPYC).", "r²SCAN single point, 5 runs (7 atoms): from 6 s (81 k-points, spin-polarised) to 17 s (784 k-points) on 4 vCPUs, summing to 55 s.", "r²SCAN relaxation (7 atoms, 324 k-points, 6 steps): 28 s on 4 vCPUs (Intel Xeon).", "r²SCAN relaxation (7 atoms, 784 k-points, 7 steps): 15 s on 16 vCPUs (Intel Xeon).", "r²SCAN single point with band energies (7 atoms, 400 k-points, bands at 198 k-points): 37 s on 4 vCPUs (Intel Xeon).", "Together these used 13 vCPU-minutes."]}}